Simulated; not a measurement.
{"formula": "Mg2Ge", "space_group": "Fm-3m", "property": "relaxed structure and ground state", "method": {"name": "vdW-DF2", "program": "VASP 6.6.1", "in_general": "The crystal is relaxed with density functional theory in VASP, a plane-wave PAW code, using vdW-DF2, a nonlocal van der Waals functional, with spin. DFT starts from a learned potential's guess (PET-MAD or PET-OMat) where that lies near the starting structure, and from the starting structure too where the guess goes far. A few collinear magnetic orders are tried wherever a moment survives, and the relaxation keeps the starting symmetry unless such an order lowers it. All this is at 0 K, for perfectly ordered crystals, without zero-point energy, spin–orbit coupling or a Hubbard U. VASP gives the energies, forces and stresses, and our own optimiser moves the atoms and the cell, with the stress corrected for the finite cutoff."}, "values": {"volume_Å3_per_atom": 22.77, "density_g_per_cm3": 2.95, "formation_energy_eV_per_atom": -0.306, "band_gap_eV": 0.34, "least_direct_gap_eV": 0.74, "magnetic_order": "none"}, "structure": {"cell": {"a": 6.489}, "sites": [["Mg", "8c", 0.25, 0.25, 0.25], ["Ge", "4a", 0, 0, 0]], "relaxed_in": "vdW-DF2", "starting_structure": "a measured one from the Crystallography Open Database", "before_relaxation": {"space_group": "Fm-3m", "cell": {"a": 6.378}, "sites": [["Mg", "8c", 0.25, 0.25, 0.25], ["Ge", "4a", 0, 0, 0]]}}, "measured": ["Measured at an unlisted temperature: a = 6.378 Å (Wyckoff, Crystal Structures, volume 1, 1963; COD 9009014). That cell is probably in the old kX units, and so may be 0.2% too short. The relaxed volume is 5.3% larger."], "notes_on_the_results": {"notes": ["Relaxed Mg₂Ge: space group Fm-3m, 3 atoms in the primitive cell, 22.77 Å³ per atom, 2.95 g/cm³", "Neighbours: Mg has 4 Ge at 2.81 Å and 6 Mg at 3.24 Å. Ge has 8 Mg at 2.81 Å [cube].", "Formation energy: −0.306 eV per atom, from hcp Mg (space group P6_3/mmc) and Ge (space group Fd-3m).", "Magnetism: no moments survive from a start with parallel spins.", "Band gap (vdW-DF2): 0.34 eV, indirect, from Γ to X. The least direct gap is 0.74 eV, at Γ."]}, "run_times": {"this_calculation": ["The learned potential PET-MAD, first guess at the structure, which DFT may not use (3 atoms): 15 s on 4 vCPUs (AMD EPYC).", "VASP, vdW-DF2 single point, 2 runs (3 atoms): 11 s (7×7×7 k-mesh) and 19 s (4×4×4 k-mesh, spin-polarised, light settings) on 16 vCPUs (AMD EPYC).", "The learned potential PET-OMat, finite-difference Hessian to precondition DFT's relaxation (3 atoms): 10 s on 4 vCPUs (AMD EPYC).", "VASP, vdW-DF2 relaxation (3 atoms, 5×5×5 k-mesh, 3 steps): 22 s on 16 vCPUs (AMD EPYC).", "VASP, vdW-DF2 single point with band energies (3 atoms, 7×7×7 k-mesh, bands at 118 k-points): 30 s on 16 vCPUs (AMD EPYC).", "Together these used 24 vCPU-minutes."]}}